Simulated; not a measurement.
{"formula": "CoRh5", "space_group": "Pmmm", "property": "altermagnetism and spin splitting", "method": {"name": "r²SCAN", "program": "dft", "known_error": "Its classing of a given order agreed with a second analysis for all 137 antiferromagnets in our tests, so it is as sure as the calculated order and structure."}, "notes": ["The remaining notes are on the crystal's structure and ground state.", "r²SCAN puts the magnetic metals Cr, Fe and Co too low in energy beside many of their compounds, so one that has been made can seem unstable, most of all where that element is among its competing phases.", "r²SCAN can give a metal moments that are too large, or that the real one lacks, and can choose the wrong order."], "caution": "The crystal's structure or ground state is in some doubt; see the notes after the results.", "structure": {"cell": {"a": 2.671, "b": 3.75, "c": 8.006}, "sites": [["Co", "1a", 0, 0, 0], ["Rh", "1h", 0.5, 0.5, 0.5], ["Rh", "2q", 0, 0, 0.3292], ["Rh", "2t", 0.5, 0.5, 0.16]], "relaxed_in": "r²SCAN", "starting_structure": "a calculated one from the Alexandria database"}, "values": {"is_altermagnet": false, "largest_spin_moment_within_a_sphere_μB": 2.18}, "ground_state": {"method": "r²SCAN", "program": "dft", "energy_above_hull_meV_per_atom": 40, "magnetic_order": "antiferromagnetic"}, "notes_on_the_results": {"notes": ["In the calculated order, spins are parallel out to 7.96 Å, and opposed in half of the Co–Co pairs at 8.01 Å and in all at 8.44 Å. The real crystal's pattern can be another.", "It isn't an altermagnet, since a translation takes one spin's atoms to the other's, which makes the two spins' bands the same at every k-point. None of the orders that were searched is one.", "The remaining notes are on the crystal's structure and ground state.", "Another structure of this formula, one from Alexandria in space group P-3m1, lies 5 meV per atom below the crystal."]}}